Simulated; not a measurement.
{"formula": "Cu3(PO4)2", "space_group": "R3", "property": "magnetic ordering temperature, exchange couplings and magnons", "method": {"name": "r²SCAN+U (U = 3 eV on Cu) fit to collinear orders' energies, with a classical Monte Carlo", "program": "The DFT code and UppASD 6.0.2", "known_error": "Our tests had too few crystals with such spins to give its error."}, "notes": ["These values belong to the calculated collinear order, which may well not be the real one, and another order would have others.", "The couplings are from the energies of collinear orders, with the relaxed crystal held. 19 runs were made, in cells of up to 26 atoms. The k-meshes have 27 to 54 points.", "Without a U, this fit gave KCuF₃ five times its measured temperature, so with spins on Cu its temperatures may be far too high.", "The model leaves out anisotropy, which can hold a collinear order against a small gain.", "The Curie–Weiss temperature is much rougher than an ordering temperature, and can have the wrong sign where couplings compete.", "A coupling's neighbours are the number of such pairs that an atom of its first site has, on average.", "With the same couplings, quantum spins S would have mean-field and Curie–Weiss temperatures (S + 1)/S times as large as these classical ones.", "With a U the couplings and magnons may still be too strong. Classical spins order too low, which can hide that in the temperature.", "The remaining notes are on the crystal's structure and ground state.", "In our tests on ten oxides and oxychlorides of divalent Cu, the gap in r²SCAN with a U missed measured ones by 0.4 eV on average, and was from 1.0 too narrow to 0.4 too wide.", "r²SCAN+U can choose the wrong magnetic order, or give one to a crystal that really has none."], "caution": "Some of these results are doubtful; see the notes after them.", "structure": {"cell": {"a": 7.563, "c": 9.347}, "sites": [["Cu", "9b", 0.003, 0.7445, 0], ["P", "3a", 0, 0, 0.2554], ["P", "3a", 0, 0, 0.7496], ["O", "3a", 0, 0, 0.4128], ["O", "3a", 0, 0, 0.9264], ["O", "9b", 0.1924, 0.7441, 0.8558], ["O", "9b", 0.2055, 0.762, 0.3743]], "relaxed_in": "r²SCAN+U (U = 3 eV on Cu)", "starting_structure": "a guess, made by putting other elements into another crystal's structure, and relaxing or resizing it with learned potentials"}, "values": {"neel_temperature_K": null, "mean_field_temperature_K": null, "curie_weiss_temperature_K": -10, "model_keeps_the_order": false, "magnon_bandwidth_meV": null, "mean_spins_with_what_they_induce_μB": {"Cu": 1.0}, "chief_couplings": [{"pair": "Cu–Cu", "distance_Å": 3.27, "neighbours": 2, "spins": "parallel", "J_meV": 0.21}, {"pair": "Cu–Cu", "distance_Å": 3.37, "neighbours": 2, "spins": "67% opposed", "J_meV": -0.47}, {"pair": "Cu–Cu", "distance_Å": 4.92, "neighbours": 2, "spins": "67% opposed", "J_meV": -0.2}, {"pair": "Cu–Cu", "distance_Å": 4.97, "neighbours": 2, "spins": "67% opposed", "J_meV": -0.53}, {"pair": "Cu–Cu", "distance_Å": 5.02, "neighbours": 2, "spins": "67% opposed", "J_meV": -0.13}, {"pair": "Cu–Cu", "distance_Å": 5.07, "neighbours": 2, "spins": "67% opposed", "J_meV": 0.14}, {"pair": "Cu–Cu", "distance_Å": 5.36, "neighbours": 2, "spins": "67% opposed", "J_meV": -0.2}, {"pair": "Cu–Cu", "distance_Å": 5.36, "neighbours": 2, "spins": "67% opposed", "J_meV": -0.16}, {"pair": "Cu–Cu", "distance_Å": 6.31, "neighbours": 2, "spins": "parallel", "J_meV": 0.02}]}, "ground_state": {"method": "r²SCAN+U", "program": "dft", "energy_above_hull_meV_per_atom": 90, "magnetic_order": "antiferromagnetic"}, "notes_on_the_results": {"notes": ["Some of its fitted couplings may be false, so none of these values can be relied on.", "They are fitted to E = −Σ J e·e over pairs of unit vectors, so a positive J favours parallel spins. There are 11 couplings, out to 6.3 Å, which take in those of longer bonds. Of the couplings, 2 are too small to tell from none, and taken as none. The fit misses the energies by 0.01 meV per spin, where those energies span 2.2 meV per spin. One of the orders lies 0.08 meV per spin below the calculated order.", "All of one atom's couplings add up to: Cu +1.51 meV. In such a sum each counts as positive where it favours this order. In the model, parallel spins lie 2.1 meV per spin above this order, with the structure held.", "Cooled in UppASD, the model ends in a spiral or canted state, 0.36 meV per spin below this order. That gain is 32.4% of the cooled state's energy. In that state the Cu–Cu pairs at 3.37 Å that are parallel in this order have a mean cosine of −0.50, and the Cu–Cu pairs at 4.97 Å that are parallel in this order have a mean cosine of −0.50.", "In a classical Monte Carlo (UppASD) the cooled state orders at 5.2 K, against 8.6 K in mean field. Since that state isn't the collinear order that was calculated, neither of its temperatures is given as a value.", "The fit has strong couplings of opposite signs at about 5.0 Å. They may stand in for a longer bond that it lacks, in which case its ordering temperature and magnons may be far off.", "The remaining notes are on the crystal's structure and ground state.", "The crystal lies 90 meV per atom above another structure of this formula, one from the Materials Project in space group P-1."]}, "run_times": {"this_property": ["r²SCAN+U single point, 15 runs (26 atoms, spin-polarised): from 9 s to 37 s (both of those: 36 k-points) on 16 vCPUs, summing to 5.0 min.", "r²SCAN+U single point, 4 runs (spin-polarised): from 23 s to 31 s (both of those: 26 atoms, 3×3×3 k-mesh) on 4 vCPUs (Intel Xeon), summing to 1.8 min.", "UppASD, classical Heisenberg Monte Carlo temperature scan with the model's ground state (6 spins and 54 couplings per cell, supercells of some thousands of spins): 29 s on 16 vCPUs (AMD EPYC).", "Together these used 95 vCPU-minutes."]}}